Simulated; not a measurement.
{"material": "amorphous SiO₂/largely crystalline HfO₂ with an oxide layer of 75% Sn and 25% Mo", "family": "dipole layers between amorphous silica and largely crystalline hafnia", "design": {"dopant": "Sn", "codopant": "Mo", "share": 25}, "added_cations_1e14_per_cm2": {"Mo": 1.81, "Sn": 5.44}, "method": "Learned potentials made this structure. NEP89 quenched the two films, and PET-MAD relaxed them, and then, with every mass set to 25 u, melted the middle of the stack at 5000 K, held it at 3200 K for 4.5 ps, cooled it to 1400 K in 9 ps and then to 100 K, and relaxed it. r²SCAN at 500 eV (PAW, Γ point, dipole correction) then relaxed it for up to 12 steps, towards 0.12 eV/Å. Atoms tagged 0 stayed where the potentials put them, and those tagged 2 moved as one body. The undoped stacks' and crystalline oxides' values were calculated beforehand in the DFT code, with the same PAW files. A threshold shift is the vacuum step of a blank, which is the same stack with a layer of HfO₂, less this stack's.", "check_against_measurements": "This method missed its check: for six elements, differences between mean shifts were 0.32 V off, where 0.25 was allowed and predicting no change gives 0.44. That supports a large change's direction, and not its size. The other quantities are unchecked. No measured shift was compared for Mo. No measured shift was compared for Sn.", "limits": "There is no silicon channel, gate metal or fixed charge, and the layer was put at the interface by hand. The potentials have no explicit long-range electrostatics. PET-MAD's energies favour large dipoles more than r²SCAN's do, so it probably exaggerates differences between layers. The slab's free faces can set its gap. The melt's height is fixed by an assumed volume for each oxide, which the added thickness mostly repeats.", "note": "This is one small glass. Its step scatters from glass to glass by 0.6 to 1.2 V, depending on the layer, so only the mean of many is a prediction. A state's shares are as the DFT code divides it among the atoms, and another division would give other shares.", "zero_of_the_shifts": "The blank only adds HfO₂ to HfO₂, which should shift nothing, yet its vacuum step lies 0.26 ± 0.05 V from that of the stack with no layer, for an unknown cause. So the zero of these shifts is unsure by about that much, and those from the blank were mostly more negative than the measured ones. This layer's mean shift is negative from the blank and positive from the stack with no layer, so the calculation doesn't show which way it moves a threshold.", "threshold_shift_of_all_cells_V": {"mean": -0.128, "standard_error": 0.074, "cells": 120, "mean_from_the_stack_with_no_layer": 0.146}, "r2SCAN": {"vacuum_step_hafnia_less_silica_eV": -1.615, "slab_gap_eV": 2.779, "highest_filled_state_shares": {"O": 0.97, "Si": 0.03, "Hf": 0.0, "Sn": 0.0, "Mo": 0.0}, "lowest_empty_state_shares": {"O": 0.34, "Si": 0.0, "Hf": 0.04, "Sn": 0.03, "Mo": 0.59}, "threshold_shift_V": -0.291, "largest_force_left_eV_per_angstrom": 0.061, "dopants": {"Mo": {"effective_coordination_number": 3.96, "oxygen_bond_angstrom": 1.782, "share_of_its_oxygens_on_Si": 0.11, "share_of_its_oxygens_on_Hf": 0.44}, "Sn": {"effective_coordination_number": 5.02, "oxygen_bond_angstrom": 2.024, "share_of_its_oxygens_on_Si": 0.28, "share_of_its_oxygens_on_Hf": 0.64}}, "Si_O_Si_bridges": 43, "oxygens_on_one_Si": 10, "O_O_bonds": 0}, "structure_from_the_learned_potentials": {"cell_angstrom": [10.5, 10.5, 30.0], "elements": "O O O O O Si O Si O O O O Si O Si O Si O Si O O O O Si O Si Si Si O Si O O O Si O Si Si O Si Si O O Si O O Si O Si O O O O O O O Si Si O O O O Si O O O O O O Si O O Si O Hf O O O O Hf Hf O O Hf O O Hf O O Hf O Hf O O O O O Hf O Hf O O O O O O O Hf O O O Hf Hf Hf O O Hf O Hf Hf O O O Hf Hf Hf O O O O O O Hf Hf Hf O O Hf O O O O O O Hf Sn O Mo O O O O Sn O O O O Sn O Sn Sn O O O O Sn O Mo O O O", "tags": "00010111010101100110000000010110111000000010110111001100010111111011110112222121121122112121222212112222122121122112121222111122211211121111121211111111111111111111111111", "positions_angstrom": [[1.98, 3.914, 8.055], [7.871, 2.614, 8.173], [5.545, 5.747, 6.677], [4.398, 7.562, 9.874], [4.013, 0.08, 6.097], [3.127, 0.891, 9.87], [4.225, 6.012, 11.898], [1.029, 5.975, 11.46], [9.98, 6.447, 5.295], [9.259, 5.75, 14.884], [4.756, 4.007, 8.445], [6.59, 1.145, 11.593], [0.583, 4.335, 8.785], [6.268, 9.208, 10.554], [6.733, 8.752, 17.482], [0.914, 9.46, 9.035], [7.845, 2.907, 6.558], [4.137, 3.821, 13.33], [1.328, 10.144, 10.453], [8.814, 4.104, 6.037], [8.344, 1.584, 5.723], [6.611, 7.559, 8.354], [1.002, 4.284, 5.641], [5.262, 9.753, 6.713], [1.362, 9.98, 6.521], [8.335, 0.04, 6.245], [10.143, 5.045, 6.136], [9.421, 0.301, 11.682], [5.351, 8.254, 6.09], [3.4, 4.65, 12.178], [0.29, 9.906, 11.649], [2.798, 0.661, 8.349], [1.627, 1.294, 10.43], [6.705, 10.032, 11.883], [4.004, 8.928, 15.468], [9.176, 7.733, 5.934], [5.084, 4.227, 6.875], [10.095, 8.07, 7.23], [2.203, 3.553, 6.467], [0.196, 9.522, 7.586], [6.27, 3.27, 6.307], [4.989, 9.603, 8.3], [8.515, 2.186, 14.01], [9.394, 0.018, 7.5], [9.194, 0.889, 10.156], [4.61, 3.393, 9.937], [2.123, 1.965, 6.162], [3.577, 7.374, 11.257], [8.292, 9.715, 12.014], [5.836, 3.656, 10.955], [6.756, 10.362, 6.584], [8.835, 9.25, 5.316], [3.298, 3.937, 10.712], [5.979, 9.602, 13.241], [10.26, 2.956, 8.957], [2.582, 0.539, 6.749], [6.294, 7.138, 6.807], [1.999, 7.147, 10.895], [7.734, 7.048, 6.126], [3.667, 8.364, 12.509], [8.249, 3.14, 10.71], [6.978, 2.729, 11.631], [10.28, 6.649, 12.277], [9.395, 1.416, 12.858], [2.974, 9.886, 10.562], [10.331, 5.324, 7.738], [4.437, 1.775, 9.959], [0.579, 5.089, 10.202], [8.88, 2.345, 9.46], [7.363, 3.081, 13.17], [3.7, 4.014, 6.059], [5.596, 8.474, 9.301], [3.688, 9.671, 18.63], [1.773, 7.405, 23.177], [5.271, 0.722, 24.705], [0.023, 1.035, 22.878], [5.27, 3.529, 24.643], [3.312, 1.717, 19.27], [8.774, 2.155, 23.172], [1.771, 0.647, 18.245], [10.083, 0.205, 17.703], [1.771, 0.722, 24.7], [3.46, 3.314, 20.482], [7.118, 0.784, 19.664], [5.274, 8.782, 24.651], [5.274, 7.406, 23.181], [3.567, 7.228, 19.093], [8.718, 7.777, 21.053], [3.524, 10.07, 24.276], [1.756, 7.663, 21.106], [0.025, 10.072, 24.274], [5.002, 2.194, 15.32], [3.522, 1.036, 22.885], [8.773, 5.97, 24.702], [5.268, 5.968, 24.704], [7.027, 8.814, 22.7], [5.055, 0.682, 19.026], [0.023, 6.288, 22.882], [8.868, 4.37, 16.447], [5.218, 7.46, 21.024], [1.771, 5.968, 24.698], [3.522, 6.289, 22.882], [1.769, 3.529, 24.637], [7.022, 6.29, 22.889], [8.114, 5.863, 17.579], [3.516, 3.558, 22.687], [0.02, 4.818, 24.267], [5.483, 6.351, 14.631], [0.022, 8.809, 22.696], [3.502, 4.08, 16.069], [0.214, 3.565, 20.5], [3.519, 4.819, 24.268], [5.272, 2.154, 23.176], [10.056, 5.348, 20.125], [4.811, 4.61, 19.592], [7.024, 10.072, 24.28], [5.308, 2.375, 20.956], [1.772, 2.154, 23.169], [7.263, 9.47, 20.749], [1.776, 8.78, 24.646], [8.772, 3.53, 24.641], [0.018, 3.56, 22.684], [2.002, 4.695, 17.448], [5.445, 6.497, 19.316], [0.136, 8.788, 20.566], [1.559, 9.286, 17.152], [7.021, 3.563, 22.69], [7.023, 1.04, 22.891], [8.774, 8.781, 24.654], [5.514, 7.636, 17.42], [8.276, 2.663, 17.739], [7.021, 4.82, 24.273], [6.721, 3.368, 19.918], [3.442, 8.712, 20.489], [9.183, 10.276, 20.531], [8.778, 0.723, 24.702], [8.751, 6.47, 19.315], [1.776, 2.5, 21.214], [2.024, 4.357, 19.453], [1.814, 2.551, 17.036], [8.7, 2.76, 20.603], [3.532, 8.812, 22.695], [7.128, 5.36, 20.002], [8.774, 7.408, 23.182], [5.156, 4.442, 14.911], [9.394, 3.137, 14.932], [3.137, 2.101, 15.746], [7.841, 7.56, 13.525], [6.799, 3.959, 15.909], [5.216, 9.993, 20.666], [10.102, 7.96, 18.731], [3.332, 8.188, 17.151], [6.178, 10.316, 17.399], [10.255, 8.35, 14.958], [3.393, 0.679, 16.792], [2.263, 1.688, 14.373], [6.68, 1.934, 16.481], [1.609, 10.021, 20.02], [10.076, 8.877, 16.913], [9.031, 1.261, 19.079], [8.078, 8.636, 16.627], [5.766, 2.484, 18.236], [0.354, 2.05, 19.165], [2.436, 6.479, 16.794], [4.92, 8.115, 13.981], [7.13, 8.294, 19.08], [9.424, 7.14, 13.87], [7.73, 1.144, 15.004], [1.853, 5.056, 12.524], [0.11, 4.748, 17.238]]}, "structure_after_r2SCAN": {"cell_angstrom": [10.5, 10.5, 30.0], "elements": "O O O O O Si O Si O O O O Si O Si O Si O Si O O O O Si O Si Si Si O Si O O O Si O Si Si O Si Si O O Si O O Si O Si O O O O O O O Si Si O O O O Si O O O O O O Si O O Si O Hf O O O O Hf Hf O O Hf O O Hf O O Hf O Hf O O O O O Hf O Hf O O O O O O O Hf O O O Hf Hf Hf O O Hf O Hf Hf O O O Hf Hf Hf O O O O O O Hf Hf Hf O O Hf O O O O O O Hf Sn O Mo O O O O Sn O O O O Sn O Sn Sn O O O O Sn O Mo O O O", "tags": "00010111010101100110000000010110111000000010110111001100010111111011110112222121121122112121222212112222122121122112121222111122211211121111121211111111111111111111111111", "positions_angstrom": [[1.98, 3.914, 8.055], [7.871, 2.614, 8.173], [5.545, 5.747, 6.677], [4.412, 7.58, 9.856], [4.013, 0.08, 6.097], [3.123, 0.896, 9.868], [4.211, 6.012, 11.835], [1.017, 6.022, 11.425], [9.98, 6.447, 5.295], [9.419, 5.91, 14.837], [4.756, 4.007, 8.445], [6.613, 1.17, 11.548], [0.583, 4.335, 8.785], [6.313, 9.217, 10.534], [6.821, 8.867, 17.352], [0.914, 9.46, 9.035], [7.845, 2.907, 6.558], [4.104, 3.848, 13.284], [1.332, 10.151, 10.445], [8.814, 4.104, 6.037], [8.344, 1.584, 5.723], [6.611, 7.559, 8.354], [1.002, 4.284, 5.641], [5.262, 9.753, 6.713], [1.362, 9.98, 6.521], [8.335, 0.04, 6.245], [10.143, 5.045, 6.136], [9.442, 0.332, 11.659], [5.351, 8.254, 6.09], [3.365, 4.672, 12.132], [0.296, 9.918, 11.643], [2.798, 0.661, 8.349], [1.624, 1.303, 10.423], [6.732, 10.064, 11.849], [4.045, 8.997, 15.383], [9.176, 7.733, 5.934], [5.084, 4.227, 6.875], [10.095, 8.07, 7.23], [2.203, 3.553, 6.467], [0.196, 9.522, 7.586], [6.27, 3.27, 6.307], [4.989, 9.603, 8.3], [8.575, 2.272, 13.946], [9.394, 0.018, 7.5], [9.184, 0.896, 10.137], [4.594, 3.393, 9.93], [2.123, 1.965, 6.162], [3.578, 7.39, 11.221], [8.316, 9.753, 12.024], [5.82, 3.67, 10.946], [6.756, 10.362, 6.584], [8.835, 9.25, 5.316], [3.268, 3.929, 10.686], [5.998, 9.657, 13.206], [10.26, 2.956, 8.957], [2.582, 0.539, 6.749], [6.294, 7.138, 6.807], [1.999, 7.18, 10.859], [7.734, 7.048, 6.126], [3.68, 8.369, 12.48], [8.254, 3.166, 10.691], [6.979, 2.754, 11.597], [10.263, 6.732, 12.201], [9.434, 1.477, 12.806], [2.974, 9.893, 10.561], [10.331, 5.324, 7.738], [4.437, 1.776, 9.961], [0.573, 5.104, 10.192], [8.878, 2.355, 9.448], [7.362, 3.116, 13.136], [3.7, 4.014, 6.059], [5.614, 8.483, 9.292], [3.764, 9.749, 18.525], [1.879, 7.58, 23.049], [5.376, 0.897, 24.577], [0.128, 1.21, 22.751], [5.375, 3.704, 24.515], [3.388, 1.823, 19.182], [8.88, 2.33, 23.044], [1.851, 0.791, 18.131], [10.148, 0.372, 17.562], [1.876, 0.897, 24.572], [3.579, 3.445, 20.353], [7.2, 0.916, 19.516], [5.38, 8.957, 24.523], [5.38, 7.581, 23.054], [3.668, 7.317, 18.967], [8.813, 7.917, 20.921], [3.63, 10.245, 24.149], [1.857, 7.814, 20.98], [0.13, 10.247, 24.147], [5.121, 2.273, 15.156], [3.628, 1.211, 22.757], [8.879, 6.144, 24.574], [5.374, 6.143, 24.577], [7.133, 8.989, 22.572], [5.114, 0.786, 18.876], [0.128, 6.463, 22.755], [8.941, 4.508, 16.346], [5.322, 7.589, 20.886], [1.877, 6.143, 24.57], [3.628, 6.464, 22.754], [1.875, 3.704, 24.51], [7.128, 6.465, 22.762], [8.234, 6.032, 17.441], [3.622, 3.733, 22.56], [0.126, 4.993, 24.139], [5.501, 6.384, 14.533], [0.128, 8.984, 22.569], [3.62, 4.142, 15.991], [0.322, 3.716, 20.365], [3.624, 4.994, 24.141], [5.377, 2.329, 23.048], [10.189, 5.511, 19.996], [4.934, 4.725, 19.422], [7.13, 10.247, 24.153], [5.426, 2.528, 20.808], [1.877, 2.329, 23.041], [7.34, 9.611, 20.612], [1.882, 8.955, 24.518], [8.877, 3.705, 24.513], [0.123, 3.735, 22.556], [2.091, 4.775, 17.317], [5.565, 6.616, 19.172], [0.232, 8.938, 20.442], [1.639, 9.442, 17.019], [7.126, 3.738, 22.562], [7.129, 1.214, 22.763], [8.88, 8.956, 24.526], [5.615, 7.742, 17.285], [8.282, 2.86, 17.742], [7.127, 4.994, 24.146], [6.828, 3.492, 19.71], [3.555, 8.806, 20.368], [9.264, 10.413, 20.406], [8.883, 0.898, 24.574], [8.866, 6.612, 19.194], [1.881, 2.669, 21.088], [2.136, 4.466, 19.309], [1.888, 2.618, 16.866], [8.807, 2.898, 20.497], [3.637, 8.987, 22.567], [7.25, 5.482, 19.838], [8.88, 7.583, 23.054], [5.233, 4.475, 14.781], [9.444, 3.272, 14.82], [3.26, 2.146, 15.636], [7.82, 7.592, 13.499], [6.872, 4.068, 15.824], [5.303, 10.126, 20.536], [10.202, 8.117, 18.597], [3.375, 8.274, 17.059], [6.261, 10.422, 17.266], [10.287, 8.546, 14.81], [3.599, 0.81, 16.759], [2.399, 1.609, 14.3], [6.747, 2.046, 16.382], [1.681, 10.165, 19.89], [10.158, 9.045, 16.779], [9.125, 1.404, 18.978], [8.177, 8.769, 16.511], [5.78, 2.584, 18.072], [0.456, 2.176, 19.046], [2.439, 6.59, 16.68], [4.961, 8.159, 13.92], [7.22, 8.425, 18.95], [9.446, 7.284, 13.787], [7.85, 1.226, 14.982], [1.834, 5.114, 12.503], [0.189, 4.753, 17.156]]}, "run_times": ["melt and quench of 2 cells with the learned potential PET-MAD, 64 runs (170 atoms): 3,435 to 5,877 s each on 4 vCPUs (AMD EPYC, Intel Xeon).", "r²SCAN relaxation, 128 runs (170 atoms): 149 to 1,060 s each on 16 vCPUs (AMD EPYC, Intel Xeon).", "HSE06 single point, 3 runs (170 atoms): 478 to 799 s each on 16 vCPUs (AMD EPYC, Intel Xeon)."]}